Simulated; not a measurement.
{"formula": "Ti6Ga2C", "space_group": "Fm-3m", "property": "optical response and colour of a metal", "method": {"name": "r²SCAN", "program": "dft", "known_error": "In our tests on 21 metals, its reflectance near 633 nm missed the measured one by 4 percentage points in the median, but by 19 to 28 in copper, TiN and AuAl₂, and in an earlier test by 38 in VN."}, "notes": ["The spectrum is that of independent particles, without local fields or spin–orbit coupling. The free electrons' damping isn't calculated, but taken as 0.1 eV. The transitions between bands are smeared by 0.1 eV, and their lifetimes, which would smooth peaks and dips, are left out.", "A reflectance is a flat surface's at normal incidence, and the colour is that of its mirror reflection in daylight. They and ε are means over polarisations. The film is free-standing and has that mean ε, and the sunlight is AM1.5G. The sphere is far smaller than the wavelength, and a value for a range is a mean over photon energy. The dip is the lowest clear local minimum from 390 to 750 nm, and its place is only rough.", "These are the figures of the magnetic order that is given, and can change much with that order. The plasma energy and colour can be far off if the moments are false.", "The lowest plasmon is taken as the first energy at which ε₁ rises through zero with an ε₂ under 2, or under 5 if that zero is sharp. The strongest peak of energy loss can lie far higher. Over 8 eV ε₁ often grazes zero, so the plasmon can be many eV wide, and another zero could have counted. Its energy hasn't been tested against measurement."], "caution": "The crystal's structure or ground state is in some doubt; see the notes after the results.", "values": {"unscreened_plasma_energy_of_free_electrons_eV": 2.28, "lowest_plasmon_eV": 16.42, "interband_onset_eV": null, "reflectance_percent": {"450 nm": 56, "550 nm": 48, "633 nm": 52, "650 nm": 53}, "permittivity_at_633_nm": {"ε1": 4.3, "ε2": 22}, "dip_in_reflectance": {"wavelength_nm": 560, "reflectance_percent": 48}, "interband_ε2": {"0.5 eV": 84, "0.75 eV": 35, "1 eV": 20, "1.25 eV": 19, "1.5 eV": 21, "2 eV": 21, "3 eV": 15, "5 eV": 6.1}, "colour_CIELAB": {"L*": 76, "a*": 4, "b*": -5, "C*": 7}, "sunlight_absorbed_by_an_opaque_piece_percent": 47, "daylight_through_a_10_nm_film_percent": 23, "absorption_of_a_small_sphere_in_water_um2_per_um3": {"400 to 700 nm": 12, "700 to 1350 nm": 5.2}, "mean_interband_ε2_from_800_to_2500_nm": 32}, "structure": {"cell": {"a": 8.174}, "sites": [["Ti", "24e", 0.2546, 0, 0], ["Ga", "8c", 0.25, 0.25, 0.25], ["C", "4a", 0, 0, 0]], "relaxed_in": "r²SCAN", "starting_structure": "a calculated one from the Alexandria database"}, "ground_state": {"method": "r²SCAN", "program": "dft", "energy_above_hull_meV_per_atom": 65, "magnetic_order": "ferromagnetic"}, "notes_on_the_results": {"notes": ["The mean ε₁ first rises through zero at 0.29 eV, but with an ε₂ of 101 that is too damped to count as a plasmon. The lowest zero that is sharp, or has little loss, is the plasmon at 16.42 eV.", "Up to 8 eV, the mean ε₂ of the transitions between bands has local peaks of 14 at 4.2 eV and 14 at 5.8 eV. It is already over 1 at 0.3 eV, the lowest energy that is looked at, so no onset is given. A clear window, in which it stays under 1 just above the plasmon, is looked for only where the plasmon lies under 5 eV.", "Between 0.5 and 5 eV, a small sphere of it in water absorbs with its most prominent peak at 4.99 eV, where its cross-section for each volume is 78 μm² per μm³ and ε is −1.4 + 6.2i. The sphere's plasmon needs ε₁ near −3.5 and a small ε₂.", "The remaining notes are on the crystal's structure and ground state.", "DFT often gives a metal weak moments that the real one lacks, so this one's may not be real."]}, "run_times": {"this_property": ["r²SCAN single point with independent-particle optics (9 atoms, 864 k-points, 126 bands, k·p interpolation between the k-points, spin-polarised): 1.7 min on 4 vCPUs (AMD EPYC)."]}}